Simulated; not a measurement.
{"formula": "C18H32CuN2O8P2", "space_group": "P-1", "property": "electric field gradients and quadrupole couplings", "method": {"name": "r²SCAN+rVV10", "program": "dft", "known_error": "In our tests on 74 crystals, none a known magnet or with a U, 83 quadrupole couplings lay typically 10% from the measured ones, but small ones can be far off, and in four salts with nearly degenerate d orbitals Fe's Mössbauer splittings were mostly 1.6 to 3 times too large."}, "notes": ["The gradients are for atoms at rest. Vzz is the tensor's principal value of largest size. A coupling is the size of eQVzz/h, for the isotope's tabulated quadrupole moment Q (Stone, IAEA, INDC(NDS)-0833, 2021). A site's number counts its element's sites in the structure's order.", "The gradients are those of the magnetic state, whose order, uneven filling of the orbitals or slight distortion can give a site a gradient or an asymmetry that the structure's symmetry forbids. Where it makes a site's atoms differ, the largest is given. An NQR line leaves out the hyperfine field of that order, which would split it.", "Our tests had no ²H, and no ¹⁴N in a molecule. Where water or a CH₃, NH₃ or NH₄ group turns, a measured coupling is an average, and can be far smaller.", "The remaining notes are on the crystal's structure and ground state.", "r²SCAN binds monovalent Cu in oxides too weakly against divalent Cu and the metal, by about 0.1 eV for each Cu atom in our test against measurement. So it makes Cu₂O unstable against CuO and Cu, though the real one is stable.", "Without a U, the gap in r²SCAN+rVV10 of a compound with moments on an open d shell can be several times too narrow.", "r²SCAN+rVV10 can choose the wrong magnetic order, or give one to a crystal that really has none."], "caution": "Some of these results are doubtful; see the notes after them.", "values": {"sites": {"N": {"Vzz_1e21_V_per_m2": -6.17, "asymmetry": 0.21, "isotope": "14N", "quadrupole_coupling_size_MHz": 3.05, "highest_NQR_line_MHz": 2.45}, "H1": {"Vzz_1e21_V_per_m2": 2.76, "asymmetry": 0.07, "isotope": "2H", "quadrupole_coupling_size_MHz": 0.191, "highest_NQR_line_MHz": 0.146}, "H2": {"Vzz_1e21_V_per_m2": 2.78, "asymmetry": 0.02, "isotope": "2H", "quadrupole_coupling_size_MHz": 0.192, "highest_NQR_line_MHz": 0.145}, "H3": {"Vzz_1e21_V_per_m2": 2.82, "asymmetry": 0.03, "isotope": "2H", "quadrupole_coupling_size_MHz": 0.195, "highest_NQR_line_MHz": 0.148}, "H4": {"Vzz_1e21_V_per_m2": 3.32, "asymmetry": 0.12, "isotope": "2H", "quadrupole_coupling_size_MHz": 0.23, "highest_NQR_line_MHz": 0.179}, "H5": {"Vzz_1e21_V_per_m2": 2.8, "asymmetry": 0.03, "isotope": "2H", "quadrupole_coupling_size_MHz": 0.194, "highest_NQR_line_MHz": 0.146}, "H6": {"Vzz_1e21_V_per_m2": 2.94, "asymmetry": 0.07, "isotope": "2H", "quadrupole_coupling_size_MHz": 0.203, "highest_NQR_line_MHz": 0.156}, "H7": {"Vzz_1e21_V_per_m2": 2.85, "asymmetry": 0.03, "isotope": "2H", "quadrupole_coupling_size_MHz": 0.197, "highest_NQR_line_MHz": 0.15}, "H8": {"Vzz_1e21_V_per_m2": 3.83, "asymmetry": 0.11, "isotope": "2H", "quadrupole_coupling_size_MHz": 0.265, "highest_NQR_line_MHz": 0.206}, "H9": {"Vzz_1e21_V_per_m2": 2.8, "asymmetry": 0.02, "isotope": "2H", "quadrupole_coupling_size_MHz": 0.194, "highest_NQR_line_MHz": 0.146}, "H10": {"Vzz_1e21_V_per_m2": 2.77, "asymmetry": 0.04, "isotope": "2H", "quadrupole_coupling_size_MHz": 0.192, "highest_NQR_line_MHz": 0.145}, "H11": {"Vzz_1e21_V_per_m2": 2.77, "asymmetry": 0.04, "isotope": "2H", "quadrupole_coupling_size_MHz": 0.191, "highest_NQR_line_MHz": 0.145}, "H12": {"Vzz_1e21_V_per_m2": 2.9, "asymmetry": 0.05, "isotope": "2H", "quadrupole_coupling_size_MHz": 0.201, "highest_NQR_line_MHz": 0.153}, "H13": {"Vzz_1e21_V_per_m2": 1.95, "asymmetry": 0.16, "isotope": "2H", "quadrupole_coupling_size_MHz": 0.135, "highest_NQR_line_MHz": 0.107}, "H14": {"Vzz_1e21_V_per_m2": 2.87, "asymmetry": 0.05, "isotope": "2H", "quadrupole_coupling_size_MHz": 0.199, "highest_NQR_line_MHz": 0.151}, "H15": {"Vzz_1e21_V_per_m2": 2.77, "asymmetry": 0.02, "isotope": "2H", "quadrupole_coupling_size_MHz": 0.192, "highest_NQR_line_MHz": 0.145}, "H16": {"Vzz_1e21_V_per_m2": 2.79, "asymmetry": 0.03, "isotope": "2H", "quadrupole_coupling_size_MHz": 0.193, "highest_NQR_line_MHz": 0.146}, "Cu": {"Vzz_1e21_V_per_m2": -14.4, "asymmetry": 0.11, "Vzz_axis": "at 87° to its shortest bond (to O)", "isotope": "63Cu", "quadrupole_coupling_size_MHz": 76.6, "highest_NQR_line_MHz": 38.4}, "C1": {"Vzz_1e21_V_per_m2": 0.81, "asymmetry": 0.33}, "C2": {"Vzz_1e21_V_per_m2": 3.09, "asymmetry": 0.87}, "C3": {"Vzz_1e21_V_per_m2": -0.29, "asymmetry": 0.45}, "C4": {"Vzz_1e21_V_per_m2": 2.75, "asymmetry": 0.08}, "C5": {"Vzz_1e21_V_per_m2": 0.61, "asymmetry": 0.2}, "C6": {"Vzz_1e21_V_per_m2": 0.87, "asymmetry": 0.42}, "C7": {"Vzz_1e21_V_per_m2": 3.24, "asymmetry": 0.82}, "C8": {"Vzz_1e21_V_per_m2": 3.29, "asymmetry": 0.38}, "C9": {"Vzz_1e21_V_per_m2": 3.03, "asymmetry": 0.11}, "P": {"Vzz_1e21_V_per_m2": 4.15, "asymmetry": 0.58}, "O1": {"Vzz_1e21_V_per_m2": -13.1, "asymmetry": 0.86, "isotope": "17O", "quadrupole_coupling_size_MHz": 8.09, "highest_NQR_line_MHz": 2.19}, "O2": {"Vzz_1e21_V_per_m2": 8.96, "asymmetry": 0.48, "isotope": "17O", "quadrupole_coupling_size_MHz": 5.55, "highest_NQR_line_MHz": 1.6}, "O3": {"Vzz_1e21_V_per_m2": 7.9, "asymmetry": 0.43, "isotope": "17O", "quadrupole_coupling_size_MHz": 4.89, "highest_NQR_line_MHz": 1.42}, "O4": {"Vzz_1e21_V_per_m2": 10.2, "asymmetry": 0.87, "isotope": "17O", "quadrupole_coupling_size_MHz": 6.31, "highest_NQR_line_MHz": 1.71}}}, "structure": {"cell": {"a": 6.625, "b": 9.015, "c": 9.696, "alpha": 79.07, "beta": 83.19, "gamma": 74.16}, "sites": [["N", "2i", 0.1881, 0.9877, 0.8234], ["H", "2i", 0.0251, 0.0739, 0.2769], ["H", "2i", 0.017, 0.493, 0.8003], ["H", "2i", 0.0305, 0.4927, 0.6172], ["H", "2i", 0.0076, 0.2834, 0.0528], ["H", "2i", 0.0858, 0.3136, 0.7353], ["H", "2i", 0.1809, 0.9335, 0.4931], ["H", "2i", 0.1759, 0.7538, 0.3913], ["H", "2i", 0.2472, 0.2473, 0.0105], ["H", "2i", 0.2713, 0.5676, 0.493], ["H", "2i", 0.3324, 0.3303, 0.3896], ["H", "2i", 0.3559, 0.3347, 0.2056], ["H", "2i", 0.3506, 0.9465, 0.3065], ["H", "2i", 0.3597, 0.4612, 0.9375], ["H", "2i", 0.4247, 0.0429, 0.9078], ["H", "2i", 0.448, 0.6568, 0.3787], ["H", "2i", 0.452, 0.6148, 0.7128], ["Cu", "1a", 0, 0, 0], ["C", "2i", 0.0144, 0.5669, 0.2795], ["C", "2i", 0.1237, 0.9571, 0.7086], ["C", "2i", 0.248, 0.5632, 0.273], ["C", "2i", 0.2414, 0.9611, 0.581], ["C", "2i", 0.2889, 0.6404, 0.3908], ["C", "2i", 0.3803, 0.3935, 0.2885], ["C", "2i", 0.3753, 0.0196, 0.8137], ["C", "2i", 0.4358, 0.9973, 0.5678], ["C", "2i", 0.4981, 0.9744, 0.3103], ["P", "2i", 0.315, 0.6735, 0.1038], ["O", "2i", 0.1403, 0.2024, 0.0669], ["O", "2i", 0.2231, 0.8466, 0.1079], ["O", "2i", 0.2473, 0.6123, 0.9861], ["O", "2i", 0.4367, 0.3554, 0.9074]], "relaxed_in": "r²SCAN+rVV10", "starting_structure": "a measured one from the Crystallography Open Database"}, "ground_state": {"method": "r²SCAN+rVV10", "program": "dft", "energy_above_hull_meV_per_atom": 127, "magnetic_order": "ferromagnetic", "kind_of_order_is_decided_in_this_method": false}, "notes_on_the_results": {"notes": ["By Löwdin's projections, Cu's d orbitals hold 9.28 electrons, and dxy + dx²−y² − (dxz + dyz)/2 − dz² is −0.64, with z along the axis of Vzz. These counts move charge from anions to cations, so they compare only between sites with like neighbours, and to about 0.03 electron. A positive imbalance makes Vzz more positive, but uneven p orbitals, which aren't counted, often outweigh it.", "Where the asymmetry is near 1, Vzz's sign and axis say little.", "The remaining notes are on the crystal's structure and ground state.", "Its volume ends 5% smaller than in the measured structure from which it began. The calculation leaves out thermal and zero-point expansion.", "The magnetic order is undecided, since the lowest states are too close to rank with confidence."]}, "run_times": {"this_property": ["r²SCAN+rVV10 single point with electric field gradients (63 atoms, 80 k-points, spin-polarised): 70 s on 16 vCPUs (AMD EPYC).", "r²SCAN+rVV10 single point (63 atoms, 80 k-points, spin-polarised): 1.8 min on 16 vCPUs (AMD EPYC).", "Together these used 48 vCPU-minutes."]}}